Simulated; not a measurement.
{"formula": "Na2TlGaF6", "space_group": "R3", "property": "band gap", "method": {"name": "HSE06, without phonons or spin–orbit coupling, but for the values that name the coupling", "program": "dft", "known_error": "In our tests on ten halides of Tl or Pb, HSE06 without spin–orbit coupling missed the measured gap by 0.3 eV on average, either way."}, "notes": ["HSE06's band edges were sought on its k-mesh, at points where the ground state's bands lie at or near their edges, and where its own levels pointed to a narrower gap. So a place that symmetry doesn't fix is usually taken from those bands, and is only rough.", "The change that spin–orbit coupling makes to the gap is from HSE06 made self-consistent with it.", "In our tests on five halides of Tl or Pb, HSE06's gap with the coupling was 0.4 to 1.0 eV narrower than the measured one.", "Coordinates of k are in the reciprocal axes of the conventional cell."], "values": {"band_gap_eV": 5.79, "gap_type": "indirect", "valence_top_at": "near k = (0.26, 0.28, 1.44)", "conduction_bottom_at": "zone-boundary point k = (0, 0, 1.5)", "least_direct_gap_eV": 6.04, "least_direct_gap_at": "zone-boundary point k = (0, 0, 1.5)", "band_gap_with_spin_orbit_eV": 5.62, "least_direct_gap_with_spin_orbit_eV": 5.86}, "structure": {"cell": {"a": 5.717, "c": 15.717}, "sites": [["Na", "3a", 0, 0, 0], ["Na", "3a", 0, 0, 0.4749], ["Tl", "3a", 0, 0, 0.2094], ["Ga", "3a", 0, 0, 0.6741], ["F", "9b", 0.046, 0.6017, 0.2635], ["F", "9b", 0.0643, 0.3726, 0.403]], "relaxed_in": "r²SCAN", "starting_structure": "a calculated one from the Alexandria database"}, "ground_state": {"method": "r²SCAN", "program": "dft", "energy_above_hull_meV_per_atom": 60, "band_gap_eV": 5.01, "band_gap_with_spin_orbit_eV": 4.82, "magnetic_order": "none"}, "run_times": {"this_property": ["HSE06 single point with band energies, 2 runs (10 atoms): 17 s (3×3×3 k-mesh, bands at 4 k-points) and 29 s (50 k-points, bands at 3 k-points) on 16 vCPUs (Intel Xeon).", "HSE06+SOC single point with band energies (10 atoms, 3×3×3 k-mesh, bands at 4 k-points): 2.5 min on 16 vCPUs (Intel Xeon).", "Together these used 51 vCPU-minutes."]}}